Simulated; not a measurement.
{"formula": "Ca5Te4Se", "space_group": "Immm", "property": "lattice thermal conductivity", "of": {"temperature_K": 600}, "method": {"name": "the phonons' Boltzmann equation with three-phonon, four-phonon and isotope scattering, and wave-like tunnelling between branches, on forces from r²SCAN+rVV10", "program": "The DFT code, phono3py 4.13 and FourPhonon 1.3, with our own scripts for the force constants", "known_error": "In our test of r²SCAN near 300 K on 7 crystals with such strongly damped phonons, it was typically a factor of 1.4 from the measured value, and mostly too low."}, "notes": ["Te and Se are ordered here on sites with like surroundings, over which a real sample may mix them at random. The conductivity is the ordered model's. Scattering by disorder is left out, so the disordered alloy's may be several times lower, above all where it mixes unlike masses.", "The conductivity is a mean over directions, for the perfect lattice as it is at 0 K, whether or not that survives to this temperature.", "The force constants were fitted to the forces in 128 randomly displaced supercells, with Born charges found by perturbation theory with r²SCAN.", "The strongest bonds set the cubic forces' share, which says little of a loosely held atom.", "The carriers' medians are weighted by the heat that each mode carries, and that of the free path needn't be the product of the other two. These medians follow whichever modes still carry the heat, so more scattering can raise them.", "Branches are counted from the lowest at each wavevector.", "The phonons' mesh has 990 wavevectors, and a listed mode's share of the heat is that of all its equivalent wavevectors together. The modes nearest Γ also stand for the longer waves that the mesh misses, so their shares, and those of the lowest frequencies, depend on the mesh. The four-phonon rates are sampled at random, so the lifetime and share of a mode that is scattered mostly that way can be far off.", "Tunnelling between branches is in the conductivity, and is left out of the shares of the heat and of the medians.", "An element's sites are numbered in the order in which the structure lists them.", "Wavevectors q are in the reciprocal axes of the conventional cell.", "The values leave out spin–orbit coupling.", "The remaining notes are on the crystal's structure and ground state.", "The gap in r²SCAN+rVV10 is typically 20 to 30% too narrow, by our tests.", "With spin–orbit coupling a gap in r²SCAN+rVV10 is usually too narrow, so it needn't be nearer the real one than the gap without."], "caution": "Some of these results are doubtful; see the notes after them.", "structure": {"cell": {"a": 4.417, "b": 6.276, "c": 22.169}, "sites": [["Ca", "2a", 0, 0, 0], ["Ca", "4i", 0, 0, 0.2018], ["Ca", "4i", 0, 0, 0.4077], ["Te", "4j", 0.5, 0, 0.0995], ["Te", "4j", 0.5, 0, 0.3034], ["Se", "2d", 0.5, 0, 0.5]], "relaxed_in": "r²SCAN+rVV10", "starting_structure": "a calculated one from the Alexandria database"}, "values": {"conductivity_W_per_m_K": 3.3, "conductivity_by_axis_W_per_m_K": {"a": 3.4, "b": 3.8, "c": 2.8}, "isotopically_pure_conductivity_W_per_m_K": 3.4, "conductivity_in_100_nm_grains_W_per_m_K": 2.2, "conductivity_by_axis_within_one_100_nm_grain_W_per_m_K": {"a": 2.2, "b": 2.6, "c": 1.7}, "frequency_below_which_heat_is_carried_in_100_nm_grains_cm-1": {"50%": 61, "90%": 94}, "percent_of_heat_by_the_lowest_three_branches_in_100_nm_grains": 55, "lattice_thermal_diffusivity_mm2_per_s": 2.5, "isochoric_heat_capacity_MJ_per_m3_K": 1.34, "heat_carriers": {"median_free_path_nm": 25, "median_speed_km_per_s": 2.1, "median_lifetime_ps": 11, "percent_of_heat_capacity_that_carries_half_the_heat": 1.5}, "frequency_below_which_heat_is_carried_cm-1": {"50%": 44, "90%": 85}, "percent_of_heat_by_frequency_cm-1": {"0 to 20": 24, "20 to 30": 14, "30 to 40": 8, "40 to 50": 10, "50 to 60": 10, "60 to 70": 11, "70 to 80": 9, "80 to 90": 6, "90 to 100": 3, "over 100": 5}, "percent_of_heat_by_branch": {"1": 39, "2": 17, "3": 14, "4": 7, "5": 4, "6": 4, "7 to 30": 15}, "modes_that_carry_the_most_heat": [{"branch": 1, "at": "q = (1/15, 1/11, 1/3)", "equivalent_wavevectors": 8, "frequency_cm-1": 19, "speed_km_per_s": 2.2, "lifetime_ps": 160, "percent_of_heat": 3.9}, {"branch": 1, "at": "q = (0, 0, 1/3)", "equivalent_wavevectors": 2, "frequency_cm-1": 11, "speed_km_per_s": 2.3, "lifetime_ps": 430, "percent_of_heat": 3.6}, {"branch": 1, "at": "q = (0, 1/11, 0)", "equivalent_wavevectors": 2, "frequency_cm-1": 11, "speed_km_per_s": 2.2, "lifetime_ps": 450, "percent_of_heat": 3.4}, {"branch": 1, "at": "q = (1/15, 0, 1/3)", "equivalent_wavevectors": 4, "frequency_cm-1": 16, "speed_km_per_s": 2.1, "lifetime_ps": 260, "percent_of_heat": 3.4}, {"branch": 1, "at": "q = (1/15, 0, 0)", "equivalent_wavevectors": 2, "frequency_cm-1": 11, "speed_km_per_s": 2.2, "lifetime_ps": 380, "percent_of_heat": 3.1}, {"branch": 2, "at": "q = (0, 1/11, 0)", "equivalent_wavevectors": 2, "frequency_cm-1": 11, "speed_km_per_s": 2.2, "lifetime_ps": 360, "percent_of_heat": 2.8}, {"branch": 2, "at": "q = (1/15, 0, 1/3)", "equivalent_wavevectors": 4, "frequency_cm-1": 16, "speed_km_per_s": 2.1, "lifetime_ps": 200, "percent_of_heat": 2.6}, {"branch": 1, "at": "q = (1/15, 2/11, 1/3)", "equivalent_wavevectors": 8, "frequency_cm-1": 26, "speed_km_per_s": 2.1, "lifetime_ps": 88, "percent_of_heat": 1.6}], "heat_capacity_weighted_anharmonic_linewidth_percent_of_frequency": 4.5, "that_linewidth_without_four_phonon_scattering_percent": 2.0, "cubic_forces_at_classical_thermal_displacements_percent_of_harmonic": 29, "four_phonon_percent_of_heat_carrying_phonons_scattering": 16, "tunnelling_percent_of_conductivity": 8}, "ground_state": {"method": "r²SCAN+rVV10", "program": "dft", "energy_above_hull_meV_per_atom": 17, "magnetic_order": "none"}, "notes_on_the_results": {"notes": ["The conductivity would be 23% higher without four-phonon scattering, and unchanged in the relaxation-time approximation.", "Our own correction for the longest sound waves, which phono3py's mesh samples poorly, gives 10% of the conductivity.", "The grains' walls are taken to scatter every phonon. The conductivity in grains includes 0.26 W/(m K) of tunnelling, which was calculated again with the walls' scattering added to the modes' widths. The values by axis within one grain include tunnelling.", "Tunnelling isn't calculated again for the mean values without four-phonon scattering and with one isotope of each element, but is held at 0.26 W/(m K).", "By the fitted force constants, the lowest optical mode at Γ is 58 cm⁻¹, moving the atoms mostly along b, with 81% of its kinetic energy on Te (58% on Te1 and 23% on Te2) and 19% on Ca (14% on Ca3); and the lowest mode of the waves that double the cell, at the zone-boundary point q = (0, 0, 1), is 32 cm⁻¹, moving the atoms mostly along b, with 77% of its kinetic energy on Te (57% on Te2 and 21% on Te1) and 23% on Ca (17% on Ca2). Under 40 cm⁻¹ the fit can be off by tens of cm⁻¹, and can hide a weak instability. A mode can be low because its atoms are heavy, so these shares needn't show which atom is held most loosely.", "At 600 K its phonons are strongly damped. Heat then also shifts their frequencies, which is left out, and can change the value by a third or more.", "A separate calculation of its harmonic spectrum, by frozen waves, found no imaginary mode at its own wavevectors."]}, "run_times": {"this_property": ["Drawing of randomly displaced supercells: 1 s on 4 vCPUs (AMD EPYC).", "r²SCAN+rVV10 single point, 132 runs: from 8 s (30 atoms, 12 k-points) to 26 s (50 atoms, 8 k-points) on 16 vCPUs, summing to 34 min.", "r²SCAN DFPT permittivity and Born charges with their ground state (10 atoms, 64 k-points, further k-points of its own for the field's response): 43 s on 16 vCPUs (AMD EPYC).", "phono3py and FourPhonon, phonon Boltzmann transport with three-phonon scattering and randomly sampled four-phonon processes, after a fit of force constants to given forces (10 atoms, 990 three-phonon q-points): 3.4 min on 16 vCPUs (Intel Xeon).", "Together these used 10 vCPU-hours."]}}